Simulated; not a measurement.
{"material": "amorphous Zn₀.₆Zr₀.₄O₀.₈₅N₀.₃₇ on InGaAs₂", "family": "amorphous insulators on silicon, germanium and other cubic channels", "design": {"channel": "InGaAs2", "host": "Zn", "guest": "Zr", "share": 0.4, "nitrogen": 0.3}, "what": "band alignment of amorphous Zn₀.₆Zr₀.₄O₀.₈₅N₀.₃₇ and InGaAs₂(001), as the mean of 10 stacks", "method": "A stack is periodic, with two abrupt interfaces on InGaAs₂(001), and has no native oxide, interlayer, hydrogen or fixed charge. Both of the channel's faces end in Ga and In. The insulator has just enough extra anions to take the electrons of the faces' cut bonds. The channel is an unstrained, ordered cell of eight atoms, and not a random alloy. The insulator was melted and quenched between the faces by the learned potential PET-MAD, with every mass set to 25 u, under restraints that keep the channel whole, its back bonds free of anions, the anions apart and the film unpolarised. Then r²SCAN relaxed it for up to about eight steps at one k-point, with the channel's inner planes held, and lined up the two sides by the potentials at their atoms. The insulator's edges are medians over 6 cells of the glass alone, which PET-MAD quenched and r²SCAN relaxed. They are from PBE0 with 1/ε∞ of exact exchange, in one snapshot of PET-MAD's zero-point and 300 K vibrations. The channel's edges are HSE06's at r²SCAN's lattice, with the valence edge raised as spin–orbit coupling raises r²SCAN's. The code is our DFT code, but for the channel's lattice and spin–orbit shift and the glass's ε∞, which are VASP's. The optical permittivity is from r²SCAN in VASP.", "check_against_measurements": {"summary": "This method failed its check, against internal photoemission from one group on 12 channels and photoemission from seven groups on silicon. Between channels, a change in the insulator's conduction edge over the channel's valence edge was 0.68 eV off (root mean square), where 0.5 was allowed and predicting no change gives 0.70. A change of insulator was 0.69 eV off for electrons, against 0.64, and 0.87 for holes, against 0.92. Without silica, both were about twice as far off as predicting no change. Against internal photoemission, the conduction edges of insulators other than silica lay 0.5 eV too low on silicon, on average, and 0.5 eV too high on germanium. Barriers for holes were 0.7 eV too high on average, and Al₂O₃'s and HfO₂'s on silicon 0.9 to 2.3 eV too high. Nine of the alloy channels weren't compared, SiGe among them. The channel's gap, which the barrier for electrons subtracts, is unchecked, as are the density, the permittivity and the bonds.", "properties": {}}, "caveats": ["The potential feels no long-range field, and it sets where the ions near the interface end up, and so the interface's dipole. Melting eight pairs again in r²SCAN moved their mean barriers by up to 0.7 eV, and the standard errors leave that out.", "A stack has a gap if r²SCAN gives it over 0.3 eV at its one k-point. The others are averaged in, and the mean is unsound if they are the majority.", "By our own rule, a cell is partly crystallised if its cations' strongest Bragg peak is over half a perfect crystal's. Glassy ones have 0.15 to 0.4 of it, and some lie between.", "The hybrid's gaps of these glasses can miss those of real films by about 2 eV either way. Silica's is 9.9 eV against a measured 8.9 (Afanas'ev and Stesmans, 2000)."], "percent_of_stacks_with_a_gap": 100.0, "channel_gap_ev": 0.52, "values": {"electron_barrier_ev": 1.586, "hole_barrier_ev": 1.257, "insulator_gap_ev": 3.364, "density_g_cm3": 5.339, "optical_permittivity": 4.975}, "standard_errors_of_sampling": {"electron_barrier_ev": 0.104, "hole_barrier_ev": 0.11, "insulator_gap_ev": 0.057, "density_g_cm3": 0.033, "optical_permittivity": 0.068}, "standard_deviation_between_stacks_ev": 0.297, "with_the_glass_edges_from": {"r2scan": {"electron_barrier_ev": 1.193, "hole_barrier_ev": 0.649}, "hse06": {"electron_barrier_ev": 1.503, "hole_barrier_ev": 1.255}, "dielectric_dependent_pbe0_at_rest": {"electron_barrier_ev": 1.685, "hole_barrier_ev": 1.385}}, "partly_crystallised_but_counted_with_the_rest": {"stacks": "0 of 10", "cells_of_the_glass": "0 of 6"}, "definitions": "The barrier for holes is the channel's valence edge less the insulator's, and that for electrons is the insulator's conduction edge less the channel's. By our own rule, the glass's valence edge passes over one filled level for every 20 anions, which in oxides usually puts it 0.2 to 0.7 eV under the highest, and with nitrogen can put it further. Its conduction edge passes over up to as many empty levels that are spread over fewer than ten atoms.", "run_times": ["r²SCAN and HSE06 on the channel's crystal in our DFT code (8 atoms): 279 s on 16 vCPUs (AMD EPYC).", "melt, quench and vibrations of the glass with PET-MAD, 6 runs (122 atoms): 2,447 to 2,571 s each on 4 vCPUs (AMD EPYC).", "r²SCAN relaxation of the glass in our DFT code, 6 runs (122 atoms): 163 to 595 s each on 16 vCPUs (AMD EPYC, Intel Xeon).", "levels of the glass in our DFT code, once with HSE06 and twice with dielectric-dependent PBE0, 6 runs (122 atoms): 713 to 1,082 s each on 16 vCPUs (Intel Xeon).", "melt and quench of the insulator on the channel with PET-MAD, 10 runs (265 atoms): 601 to 1,542 s each on 16 vCPUs (AMD EPYC, Intel Xeon).", "r²SCAN relaxation of the stack in our DFT code, 10 runs (265 atoms): 238 to 955 s each on 16 vCPUs (AMD EPYC, Intel Xeon)."]}